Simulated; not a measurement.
{"formula": "CsNaTl2I4", "space_group": "P2/m", "property": "electric field gradients and quadrupole couplings", "method": {"name": "r²SCAN+rVV10", "program": "dft", "known_error": "In our tests on 74 crystals, 83 quadrupole couplings of various elements lay typically 10% from the measured ones, and within 25% four times in five, though small ones can be far off."}, "notes": ["The gradients are for atoms at rest. Vzz is the tensor's principal value of largest size. A coupling is the size of eQVzz/h, for the isotope's tabulated quadrupole moment Q (Stone, IAEA, INDC(NDS)-0833, 2021). A site's number counts its element's sites in the structure's order.", "Spin–orbit coupling is left out, which can move the gradients at and beside Tl and I. In our tests it moved some heavy elements' by next to nothing, and Bi's in Bi₂Se₃ by over half.", "We haven't compared a gradient at Tl1 and Tl2 with measurement, so the known error doesn't cover it.", "The remaining notes are on the crystal's structure and ground state.", "Without spin–orbit coupling, the gap in r²SCAN+rVV10 of a halide of Tl or Pb is typically about 10% too narrow.", "With spin–orbit coupling a gap in r²SCAN+rVV10 is usually too narrow, so it needn't be nearer the real one than the gap without."], "caution": "Some of these results are doubtful; see the notes after them.", "values": {"sites": {"Cs": {"Vzz_1e21_V_per_m2": -3.09, "asymmetry": 0.34, "isotope": "133Cs", "quadrupole_coupling_size_MHz": 0.256, "highest_NQR_line_MHz": 0.054}, "Na": {"Vzz_1e21_V_per_m2": -0.127, "asymmetry": 0.8, "isotope": "23Na", "quadrupole_coupling_size_MHz": 0.319, "highest_NQR_line_MHz": 0.176}, "Tl1": {"Vzz_1e21_V_per_m2": -2.23, "asymmetry": 0.64}, "Tl2": {"Vzz_1e21_V_per_m2": 2.12, "asymmetry": 0.12}, "I1": {"Vzz_1e21_V_per_m2": -7.32, "asymmetry": 0.26, "Vzz_axis": "along its bonds to Cs and Tl", "isotope": "127I", "quadrupole_coupling_size_MHz": 122, "highest_NQR_line_MHz": 36.1}, "I2": {"Vzz_1e21_V_per_m2": 7.37, "asymmetry": 0.03, "Vzz_axis": "along its bonds to Na and Tl", "isotope": "127I", "quadrupole_coupling_size_MHz": 123, "highest_NQR_line_MHz": 36.8}}}, "structure": {"cell": {"a": 8.605, "b": 4.941, "c": 8.717, "beta": 108.93}, "sites": [["Cs", "1a", 0, 0, 0], ["Na", "1f", 0, 0.5, 0.5], ["Tl", "1e", 0.5, 0.5, 0], ["Tl", "1g", 0.5, 0, 0.5], ["I", "2m", 0.2435, 0, 0.7274], ["I", "2n", 0.2564, 0.5, 0.2774]], "relaxed_in": "r²SCAN+rVV10", "starting_structure": "a calculated one from the Alexandria database"}, "ground_state": {"method": "r²SCAN+rVV10", "program": "dft", "energy_above_hull_meV_per_atom": 69, "magnetic_order": "none"}, "notes_on_the_results": {"notes": ["By Löwdin's projections, I1's p orbital along the axis of Vzz holds 1.78 electrons, and the two across it 1.82 each on average; I2's p orbital along the axis of Vzz holds 1.80 electrons, and the two across it 1.77 each on average. These counts move charge from anions to cations, so they compare only between sites with like neighbours, and to about 0.03 electron. In our tests an imbalance of under 0.2 electron followed the gradient poorly.", "Where the asymmetry is near 1, Vzz's sign and axis say little."]}, "run_times": {"this_property": ["r²SCAN+rVV10 single point with electric field gradients (8 atoms, 120 k-points): 11 s on 4 vCPUs (AMD EPYC).", "r²SCAN+rVV10 single point (8 atoms, 120 k-points): 15 s on 4 vCPUs (AMD EPYC).", "Together these used 1.7 vCPU-minutes."]}}